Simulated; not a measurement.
{"formula": "BiNiSbO6", "space_group": "P4_2nm", "property": "electronic permittivity and Born charges", "method": {"name": "HSE06 perturbation theory, with the ions held, on the structure from r²SCAN+U (U = 2.4 eV on Ni), in its magnetic order and averaged over that order's domains", "program": "dft", "known_error": "In our tests of HSE06 on 15 magnetic insulators, beside four in which it gave no value or didn't finish, the electronic permittivity was typically 6% from the measured one, and no crystal's mean error was much over 10%, except in two compounds of Eu, whose values were 20 and 51% too high."}, "notes": ["The indices and the reflectance, at normal incidence, hold well below the gap and above the vibrations, and the polarisability is by Clausius and Mossotti's relation. A single permittivity is a mean over directions, and the single index and the reflectance follow from the mean electronic permittivity. The principal indices are listed lowest first, and the birefringence is their spread.", "Tensors have x along a and y in the plane of a and b, and a Born tensor is that of the atom at its site's listed position, with a row for each direction of the field. An element's sites are numbered in the structure's order.", "The structure's stability wasn't tested in HSE06.", "The values leave out spin–orbit coupling.", "The remaining notes are on the crystal's structure and ground state.", "In our tests on oxides of divalent Mn or Ni, the gap in r²SCAN with a U was mostly too narrow, by up to 1.8 eV.", "r²SCAN+U can choose the wrong magnetic order, or give one to a crystal that really has none."], "caution": "Some of these results are doubtful; see the notes after them.", "values": {"electronic_permittivity": 4.97, "refractive_index": 2.23, "principal_refractive_indices": [2.191, 2.191, 2.303], "birefringence": 0.112, "reflectance_below_the_gap": 0.145, "electronic_polarisability_Å3_per_formula_unit": 14.5, "electronic_permittivity_tensor": [[4.8, 0, 0], [0, 4.8, 0], [0, 0, 5.31]], "born_charges_e": [{"site": "Bi", "mean": 5.08, "tensor": [[4.95, -0.63, 0], [-0.63, 4.95, 0], [0, 0, 5.34]]}, {"site": "Ni", "mean": 2.11, "tensor": [[2.03, -0.41, 0], [-0.41, 2.03, 0], [0, 0, 2.27]]}, {"site": "Sb", "mean": 5.2, "tensor": [[5.1, -0.8, 0], [-0.8, 5.1, 0], [0, 0, 5.41]]}, {"site": "O1", "mean": -2.14, "tensor": [[-2.19, -0.9, 0.41], [-0.9, -2.19, 0.41], [0.09, 0.09, -2.05]]}, {"site": "O2", "mean": -1.98, "tensor": [[-1.68, -0.42, 0.02], [-0.42, -1.68, 0.02], [-0.16, -0.16, -2.57]]}, {"site": "O3", "mean": -2.07, "tensor": [[-2.17, -0.9, -0.15], [-0.9, -2.17, -0.15], [-0.22, -0.22, -1.89]]}]}, "structure": {"cell": {"a": 4.747, "c": 9.491}, "sites": [["Bi", "2a", 0, 0, 0], ["Ni", "2a", 0, 0, 0.3317], ["Sb", "2a", 0, 0, 0.6653], ["O", "4c", 0.1871, 0.1871, 0.5035], ["O", "4c", 0.1943, 0.1943, 0.8246], ["O", "4c", 0.2021, 0.2021, 0.1684]], "relaxed_in": "r²SCAN+U (U = 2.4 eV on Ni)", "starting_structure": "a calculated one from the Alexandria database"}, "ground_state": {"method": "r²SCAN+U", "program": "dft", "energy_above_hull_meV_per_atom": 17, "magnetic_order": "antiferromagnetic"}, "notes_on_the_results": {"notes": ["Those differ slightly, which adds to the error of any difference between the runs, and can by itself fail a check.", "The field's first k-mesh was too coarse, so HSE06's response is from a finer one.", "Where the gap without exact exchange is narrow or closed, as it is here, HSE06's electronic permittivity can be far off. In our test on PbS, as HSE06 relaxed it, it was 24% too low.", "The remaining notes are on the crystal's structure and ground state.", "The ground state's band edges weren't searched for again with spin–orbit coupling, so its gap with that may be too wide."]}, "run_times": {"this_property": ["HSE06 single point (36 atoms, 24 k-points, spin-polarised): 2.7 min on 16 vCPUs (AMD EPYC).", "HSE06 DFPT permittivity and Born charges with their ground state (36 atoms, 24 k-points, spin-polarised): 1.8 h on 32 vCPUs (AMD EPYC).", "PBEsol+U single point, 2 runs (36 atoms, 24 k-points, spin-polarised): 29 to 42 s each on 4 vCPUs (AMD EPYC).", "PBEsol+U single point (36 atoms, 90 k-points, spin-polarised): 32 s on 16 vCPUs (AMD EPYC).", "PBEsol+U search for the lowest filling of the orbitals (36 atoms, 12 k-points, spin-polarised, light settings): 40 s on 4 vCPUs (AMD EPYC).", "PBEsol+U single point with band energies, 2 runs (36 atoms, 90 k-points, spin-polarised): 48 s (bands at 5 k-points) and 2.1 min (bands at 86 k-points) on 16 vCPUs (AMD EPYC).", "HSE06 DFPT permittivity and Born charges with their ground state (36 atoms, 72 k-points, further k-points of its own for the field's response, spin-polarised): 86 min on 32 vCPUs (AMD EPYC).", "Together these used 107 vCPU-hours."]}}